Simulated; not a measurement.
{"formula": "C10H9BrN4S", "space_group": "P-1", "property": "Bader charges", "method": {"name": "r²SCAN+rVV10, with Bader's analysis of the density", "program": "our DFT code", "known_error": "In our tests on over 100 crystals, our DFT code's and VASP's mean charges of an element differed by 0.01 e in the median, and by about 0.3 e at most, in perchlorates, where our DFT code's match a calculation with all the electrons."}, "notes": ["Sites are numbered by element in the order of the structure's list, and are given only where an element's atoms differ by 0.05 e or more.", "A Bader charge is not an oxidation state: in a salt it's usually smaller, and in an alloy it also counts how the atoms share the space.", "Our own script averages the atoms' charges, and gives any maximum of the density on a bond between two like atoms of a non-metal or metalloid to those atoms.", "The remaining notes are on the crystal's structure and ground state.", "In a crystal of molecules, the gap in r²SCAN+rVV10 was typically 35 to 45% narrower than by G₀W₀ in our tests."], "values": {"mean_charges_e": {"C": 0.22, "H": 0.12, "N": -0.82, "S": -0.02, "Br": -0.05}, "charges_of_unlike_sites_e": {"C1": 0.66, "C2": 1.06, "C3": -0.04, "C4": 0.0, "C5": 0.01, "C6": 0.01, "C7": 0.66, "C8": -0.02, "C9": -0.12, "C10": 0.01, "H1": 0.05, "H2": 0.05, "H3": 0.11, "H4": 0.07, "H5": 0.09, "H6": 0.09, "H7": 0.1, "H8": 0.5, "H9": 0.06, "N1": -0.77, "N2": -0.89, "N3": -0.75, "N4": -0.88}, "mean_basin_volumes_Å3": {"C": 9.8, "H": 6.0, "N": 13.1, "S": 30.5, "Br": 35.5}}, "structure": {"cell": {"a": 6.876, "b": 7.534, "c": 11.411, "alpha": 81.64, "beta": 86.53, "gamma": 68.89}, "sites": [["C", "2i", 0.0131, 0.1146, 0.1548], ["C", "2i", 0.0583, 0.7909, 0.4185], ["C", "2i", 0.0813, 0.6799, 0.0356], ["C", "2i", 0.1068, 0.2857, 0.5956], ["C", "2i", 0.1294, 0.8025, 0.9441], ["C", "2i", 0.2136, 0.5936, 0.1311], ["C", "2i", 0.2608, 0.9687, 0.3766], ["C", "2i", 0.3124, 0.8417, 0.9511], ["C", "2i", 0.3936, 0.6351, 0.1361], ["C", "2i", 0.4433, 0.76, 0.0472], ["H", "2i", 0.0614, 0.3494, 0.9681], ["H", "2i", 0.0559, 0.3963, 0.6545], ["H", "2i", 0.1528, 0.1508, 0.1533], ["H", "2i", 0.1464, 0.3478, 0.5095], ["H", "2i", 0.1787, 0.4944, 0.2001], ["H", "2i", 0.2448, 0.1718, 0.6349], ["H", "2i", 0.3518, 0.9349, 0.8797], ["H", "2i", 0.4156, 0.8509, 0.5391], ["H", "2i", 0.4164, 0.2081, 0.9467], ["N", "2i", 0.0309, 0.9966, 0.76], ["N", "2i", 0.0988, 0.9266, 0.3348], ["N", "2i", 0.1843, 0.745, 0.5077], ["N", "2i", 0.3067, 0.8536, 0.4802], ["S", "2i", 0.3733, 0.1264, 0.3186], ["Br", "2i", 0.4261, 0.4803, 0.7331]], "relaxed_in": "r²SCAN+rVV10", "starting_structure": "a measured one from the Crystallography Open Database"}, "ground_state": {"method": "r²SCAN+rVV10", "program": "our DFT code", "energy_above_hull_meV_per_atom": 307, "magnetic_order": "none"}, "run_times": {"this_property": ["Our DFT code, r²SCAN+rVV10 single point with Bader charges (50 atoms, 80 k-points): 40 s on 16 vCPUs (AMD EPYC)."]}}